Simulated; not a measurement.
{"material": "amorphous Y₀.₉B₀.₁O₁.₂₉N₀.₁₄ on 4H-SiC", "family": "amorphous insulators on GaN and silicon carbide", "design": {"channel": "4H-SiC", "host": "Y", "guest": "B", "share": 0.1, "nitrogen": 0.1}, "what": "one periodic stack of amorphous Y₀.₉B₀.₁O₁.₂₉N₀.₁₄ and 4H-SiC(0001), with two interfaces", "formula": "Y35B4C120H24N7O60Si120", "method": "Quenched from the melt with the learned potential PET-MAD, and partly relaxed in r²SCAN with the channel's inner planes held. The barriers use this stack's line-up, HSE06 edges for the channel, and dielectric-dependent PBE0 edges for the vibrating glass. The channel is two mirrored halves, whose backs are capped with hydrogen and face each other across a gap.", "check_against_measurements": {"summary": "Barriers for holes were compared with 18 photoemission values from three groups, mostly of simple oxides on GaN. A change of insulator within one group's values was 0.63 eV off, against 1.03 eV for predicting no change, but among the metal oxides alone it was hardly better than predicting no change. Barriers for electrons failed the same check (1.6 eV off, no better than no change), and oxynitrides, the interface's own dipole and the other properties are unchecked.", "properties": {"barrier for holes": {"bar": "missed, with an error in a change of 0.63 eV, where 0.5 was allowed and predicting no change gives 1.03", "least_change_taken_as_resolved": "0.65 eV"}}, "failed": {"barrier for electrons": "an error in a change of 1.63 eV, against a bar of 0.50 and 1.60 for predicting no change"}}, "known_limit": "Against 12 measured cases on GaN and SiC, ten of this method's conduction edges were within about 0.8 eV, as often high as low. MgO's was about 3 eV too low, and that of an oxide of Al and Ti 1.5 eV too high. So a change in the barrier for electrons between insulators was no better than predicting none.", "caveats": ["By our own rule, a cell is partly crystallised if its cations' strongest Bragg peak is over half a perfect crystal's. Glassy ones have 0.15 to 0.4 of it, and some lie between.", "The hybrid's gaps of these glasses can miss those of real films by about 2 eV either way. Silica's is 9.9 eV against a measured 8.9 (Afanas'ev and Stesmans, 2000), and MgO's barriers on GaN are 2.3 eV for holes and 0.1 for electrons, against a measured 1.2 and 2.8 (Supardan and colleagues, 2019)."], "quench_ps": 13.8, "partly_crystallised": false, "strongest_bragg_peak_of_the_cations": 0.481, "barriers_ev": {"electrons": 0.001, "holes": 1.676}, "r2scan_gap_at_one_k_point_ev": 1.544, "largest_force_left_ev_angstrom": 0.066, "structure_from_learned_potential": {"lattice_angstrom": [[9.228, 5.328, 0.0], [-9.228, 5.328, 0.0], [0.0, 0.0, 45.167]], "sites_fractional": [["Si", 0.9998, 0.5046, 0.6068], ["Si", 0.1716, 0.8367, 0.603], ["Si", 0.0072, 0.0044, 0.607], ["Si", 0.1618, 0.3363, 0.6104], ["Si", 0.3362, 0.6697, 0.6079], ["Si", 0.3366, 0.1743, 0.6086], ["Si", 0.5002, 0.5037, 0.6074], ["Si", 0.6794, 0.8372, 0.61], ["Si", 0.5046, 0.0041, 0.6077], ["Si", 0.67, 0.3408, 0.6069], ["Si", 0.843, 0.6717, 0.6061], ["Si", 0.8316, 0.1709, 0.6073], ["C", 0.1707, 0.6691, 0.5923], ["C", 0.3388, 0.0072, 0.5934], ["C", 0.1704, 0.1728, 0.5939], ["C", 0.3318, 0.5016, 0.5939], ["C", 0.5059, 0.8364, 0.5946], ["C", 0.5009, 0.3374, 0.593], ["C", 0.6715, 0.6686, 0.5935], ["C", 0.8391, 0.0048, 0.5935], ["C", 0.6661, 0.1705, 0.5927], ["C", 0.8357, 0.5038, 0.5919], ["C", 0.005, 0.8387, 0.5915], ["C", 0.9994, 0.337, 0.5932], ["Si", 0.1675, 0.6668, 0.5508], ["Si", 0.3343, 0.0015, 0.5512], ["Si", 0.1674, 0.1684, 0.5519], ["Si", 0.3325, 0.4999, 0.5519], ["Si", 0.5016, 0.8338, 0.5521], ["Si", 0.4998, 0.334, 0.5514], ["Si", 0.6672, 0.6669, 0.5517], ["Si", 0.8342, 0.0007, 0.5518], ["Si", 0.6665, 0.1672, 0.5513], ["Si", 0.8332, 0.5001, 0.5508], ["Si", 0.0006, 0.8343, 0.5503], ["Si", 0.0, 0.3337, 0.5517], ["C", 0.1667, 0.5, 0.5372], ["C", 0.3333, 0.8333, 0.5372], ["C", 0.1667, 1.0, 0.5372], ["C", 0.3333, 0.3333, 0.5372], ["C", 0.5, 0.6667, 0.5372], ["C", 0.5, 0.1667, 0.5372], ["C", 0.6667, 0.5, 0.5372], ["C", 0.8333, 0.8333, 0.5372], ["C", 0.6667, 1.0, 0.5372], ["C", 0.8333, 0.3333, 0.5372], ["C", 0.0, 0.6667, 0.5372], ["C", 0.0, 0.1667, 0.5372], ["Si", 0.1667, 0.5, 0.4952], ["Si", 0.3333, 0.8333, 0.4952], ["Si", 0.1667, 1.0, 0.4952], ["Si", 0.3333, 0.3333, 0.4952], ["Si", 0.5, 0.6667, 0.4952], ["Si", 0.5, 0.1667, 0.4952], ["Si", 0.6667, 0.5, 0.4952], ["Si", 0.8333, 0.8333, 0.4952], ["Si", 0.6667, 1.0, 0.4952], ["Si", 0.8333, 0.3333, 0.4952], ["Si", 0.0, 0.6667, 0.4952], ["Si", 0.0, 0.1667, 0.4952], ["C", 0.1667, 0.6667, 0.4813], ["C", 0.3333, 0.0, 0.4813], ["C", 0.1667, 0.1667, 0.4813], ["C", 0.3333, 0.5, 0.4813], ["C", 0.5, 0.8333, 0.4813], ["C", 0.5, 0.3333, 0.4813], ["C", 0.6667, 0.6667, 0.4813], ["C", 0.8333, 0.0, 0.4813], ["C", 0.6667, 0.1667, 0.4813], ["C", 0.8333, 0.5, 0.4813], ["C", 0.0, 0.8333, 0.4813], ["C", 0.0, 0.3333, 0.4813], ["Si", 0.1667, 0.6667, 0.4395], ["Si", 0.3333, 0.0, 0.4395], ["Si", 0.1667, 0.1667, 0.4395], ["Si", 0.3333, 0.5, 0.4395], ["Si", 0.5, 0.8333, 0.4395], ["Si", 0.5, 0.3333, 0.4395], ["Si", 0.6667, 0.6667, 0.4395], ["Si", 0.8333, 0.0, 0.4395], ["Si", 0.6667, 0.1667, 0.4395], ["Si", 0.8333, 0.5, 0.4395], ["Si", 0.0, 0.8333, 0.4395], ["Si", 0.0, 0.3333, 0.4395], ["C", 1.0, 0.5, 0.4257], ["C", 0.1667, 0.8333, 0.4257], ["C", 0.0, 0.0, 0.4257], ["C", 0.1667, 0.3333, 0.4257], ["C", 0.3333, 0.6667, 0.4257], ["C", 0.3333, 0.1667, 0.4257], ["C", 0.5, 0.5, 0.4257], ["C", 0.6667, 0.8333, 0.4257], ["C", 0.5, 1.0, 0.4257], ["C", 0.6667, 0.3333, 0.4257], ["C", 0.8333, 0.6667, 0.4257], ["C", 0.8333, 0.1667, 0.4257], ["Si", 1.0, 0.5, 0.3837], ["Si", 0.1667, 0.8333, 0.3837], ["Si", 0.0, 0.0, 0.3837], ["Si", 0.1667, 0.3333, 0.3837], ["Si", 0.3333, 0.6667, 0.3837], ["Si", 0.3333, 0.1667, 0.3837], ["Si", 0.5, 0.5, 0.3837], ["Si", 0.6667, 0.8333, 0.3837], ["Si", 0.5, 1.0, 0.3837], ["Si", 0.6667, 0.3333, 0.3837], ["Si", 0.8333, 0.6667, 0.3837], ["Si", 0.8333, 0.1667, 0.3837], ["C", 0.1667, 0.6667, 0.3698], ["C", 0.3333, 0.0, 0.3698], ["C", 0.1667, 0.1667, 0.3698], ["C", 0.3333, 0.5, 0.3698], ["C", 0.5, 0.8333, 0.3698], ["C", 0.5, 0.3333, 0.3698], ["C", 0.6667, 0.6667, 0.3698], ["C", 0.8333, 0.0, 0.3698], ["C", 0.6667, 0.1667, 0.3698], ["C", 0.8333, 0.5, 0.3698], ["C", 0.0, 0.8333, 0.3698], ["C", 0.0, 0.3333, 0.3698], ["H", 0.1667, 0.6667, 0.3461], ["H", 0.3333, 0.0, 0.3461], ["H", 0.1667, 0.1667, 0.3461], ["H", 0.3333, 0.5, 0.3461], ["H", 0.5, 0.8333, 0.3461], ["H", 0.5, 0.3333, 0.3461], ["H", 0.6667, 0.6667, 0.3461], ["H", 0.8333, 0.0, 0.3461], ["H", 0.6667, 0.1667, 0.3461], ["H", 0.8333, 0.5, 0.3461], ["H", 0.0, 0.8333, 0.3461], ["H", 0.0, 0.3333, 0.3461], ["Si", 0.9978, 0.4986, 0.9995], ["Si", 0.163, 0.8292, 0.9995], ["Si", 0.9966, 0.9988, 0.0], ["Si", 0.1614, 0.3285, 0.999], ["Si", 0.3299, 0.6668, 0.9969], ["Si", 0.3243, 0.1598, 0.0003], ["Si", 0.4988, 0.4981, 0.0006], ["Si", 0.6633, 0.8331, 0.9985], ["Si", 0.4993, 0.0056, 0.0003], ["Si", 0.6646, 0.3339, 0.0014], ["Si", 0.8335, 0.665, 0.9991], ["Si", 0.8296, 0.1676, 0.0007], ["C", 0.1646, 0.6645, 0.0132], ["C", 0.329, 0.9969, 0.0139], ["C", 0.1621, 0.1641, 0.0142], ["C", 0.3306, 0.4993, 0.0125], ["C", 0.4978, 0.8341, 0.0124], ["C", 0.4942, 0.329, 0.0139], ["C", 0.6659, 0.6674, 0.013], ["C", 0.8294, 0.9987, 0.0132], ["C", 0.6653, 0.1683, 0.015], ["C", 0.8324, 0.4998, 0.0142], ["C", 0.9981, 0.8326, 0.0135], ["C", 0.9978, 0.3326, 0.0137], ["Si", 0.1666, 0.6662, 0.0553], ["Si", 0.3323, 0.9992, 0.0557], ["Si", 0.166, 0.1663, 0.0558], ["Si", 0.3326, 0.5002, 0.0549], ["Si", 0.4995, 0.833, 0.0549], ["Si", 0.4986, 0.3323, 0.0558], ["Si", 0.6667, 0.6673, 0.0553], ["Si", 0.8324, 0.9994, 0.0555], ["Si", 0.6666, 0.1669, 0.0562], ["Si", 0.8336, 0.5003, 0.0558], ["Si", 0.9998, 0.8332, 0.0555], ["Si", 0.9999, 0.3335, 0.0556], ["C", 0.1667, 0.5, 0.0696], ["C", 0.3333, 0.8333, 0.0696], ["C", 0.1667, 1.0, 0.0696], ["C", 0.3333, 0.3333, 0.0696], ["C", 0.5, 0.6667, 0.0696], ["C", 0.5, 0.1667, 0.0696], ["C", 0.6667, 0.5, 0.0696], ["C", 0.8333, 0.8333, 0.0696], ["C", 0.6667, 1.0, 0.0696], ["C", 0.8333, 0.3333, 0.0696], ["C", 0.0, 0.6667, 0.0696], ["C", 0.0, 0.1667, 0.0696], ["Si", 0.1667, 0.5, 0.1115], ["Si", 0.3333, 0.8333, 0.1115], ["Si", 0.1667, 1.0, 0.1115], ["Si", 0.3333, 0.3333, 0.1115], ["Si", 0.5, 0.6667, 0.1115], ["Si", 0.5, 0.1667, 0.1115], ["Si", 0.6667, 0.5, 0.1115], ["Si", 0.8333, 0.8333, 0.1115], ["Si", 0.6667, 1.0, 0.1115], ["Si", 0.8333, 0.3333, 0.1115], ["Si", 0.0, 0.6667, 0.1115], ["Si", 0.0, 0.1667, 0.1115], ["C", 0.1667, 0.6667, 0.1255], ["C", 0.3333, 0.0, 0.1255], ["C", 0.1667, 0.1667, 0.1255], ["C", 0.3333, 0.5, 0.1255], ["C", 0.5, 0.8333, 0.1255], ["C", 0.5, 0.3333, 0.1255], ["C", 0.6667, 0.6667, 0.1255], ["C", 0.8333, 0.0, 0.1255], ["C", 0.6667, 0.1667, 0.1255], ["C", 0.8333, 0.5, 0.1255], ["C", 0.0, 0.8333, 0.1255], ["C", 0.0, 0.3333, 0.1255], ["Si", 0.1667, 0.6667, 0.1672], ["Si", 0.3333, 0.0, 0.1672], ["Si", 0.1667, 0.1667, 0.1672], ["Si", 0.3333, 0.5, 0.1672], ["Si", 0.5, 0.8333, 0.1672], ["Si", 0.5, 0.3333, 0.1672], ["Si", 0.6667, 0.6667, 0.1672], ["Si", 0.8333, 0.0, 0.1672], ["Si", 0.6667, 0.1667, 0.1672], ["Si", 0.8333, 0.5, 0.1672], ["Si", 0.0, 0.8333, 0.1672], ["Si", 0.0, 0.3333, 0.1672], ["C", 1.0, 0.5, 0.1811], ["C", 0.1667, 0.8333, 0.1811], ["C", 0.0, 0.0, 0.1811], ["C", 0.1667, 0.3333, 0.1811], ["C", 0.3333, 0.6667, 0.1811], ["C", 0.3333, 0.1667, 0.1811], ["C", 0.5, 0.5, 0.1811], ["C", 0.6667, 0.8333, 0.1811], ["C", 0.5, 1.0, 0.1811], ["C", 0.6667, 0.3333, 0.1811], ["C", 0.8333, 0.6667, 0.1811], ["C", 0.8333, 0.1667, 0.1811], ["Si", 1.0, 0.5, 0.223], ["Si", 0.1667, 0.8333, 0.223], ["Si", 0.0, 0.0, 0.223], ["Si", 0.1667, 0.3333, 0.223], ["Si", 0.3333, 0.6667, 0.223], ["Si", 0.3333, 0.1667, 0.223], ["Si", 0.5, 0.5, 0.223], ["Si", 0.6667, 0.8333, 0.223], ["Si", 0.5, 1.0, 0.223], ["Si", 0.6667, 0.3333, 0.223], ["Si", 0.8333, 0.6667, 0.223], ["Si", 0.8333, 0.1667, 0.223], ["C", 0.1667, 0.6667, 0.2369], ["C", 0.3333, 0.0, 0.2369], ["C", 0.1667, 0.1667, 0.2369], ["C", 0.3333, 0.5, 0.2369], ["C", 0.5, 0.8333, 0.2369], ["C", 0.5, 0.3333, 0.2369], ["C", 0.6667, 0.6667, 0.2369], ["C", 0.8333, 0.0, 0.2369], ["C", 0.6667, 0.1667, 0.2369], ["C", 0.8333, 0.5, 0.2369], ["C", 0.0, 0.8333, 0.2369], ["C", 0.0, 0.3333, 0.2369], ["H", 0.1667, 0.6667, 0.2606], ["H", 0.3333, 0.0, 0.2606], ["H", 0.1667, 0.1667, 0.2606], ["H", 0.3333, 0.5, 0.2606], ["H", 0.5, 0.8333, 0.2606], ["H", 0.5, 0.3333, 0.2606], ["H", 0.6667, 0.6667, 0.2606], ["H", 0.8333, 0.0, 0.2606], ["H", 0.6667, 0.1667, 0.2606], ["H", 0.8333, 0.5, 0.2606], ["H", 0.0, 0.8333, 0.2606], ["H", 0.0, 0.3333, 0.2606], ["O", 0.8849, 0.8658, 0.9078], ["O", 0.627, 0.2652, 0.9041], ["O", 0.0061, 0.5271, 0.6419], ["N", 0.5117, 0.4924, 0.9052], ["O", 0.6906, 0.2307, 0.7104], ["O", 0.8484, 0.0617, 0.7183], ["O", 0.6632, 0.3368, 0.9651], ["O", 0.2443, 0.8639, 0.7448], ["Y", 0.3098, 0.9685, 0.8615], ["Y", 0.0649, 0.346, 0.871], ["O", 0.9499, 0.3435, 0.701], ["Y", 0.4422, 0.6617, 0.7392], ["Y", 0.3859, 0.6425, 0.8634], ["N", 0.2172, 0.5325, 0.8989], ["O", 0.3444, 0.1795, 0.6451], ["Y", 0.0518, 0.2671, 0.7367], ["Y", 0.4857, 0.1932, 0.8015], ["O", 0.0456, 0.6191, 0.7835], ["Y", 0.8189, 0.3342, 0.934], ["O", 0.6997, 0.3926, 0.791], ["O", 0.9946, 0.0001, 0.9634], ["Y", 0.5192, 0.8331, 0.6696], ["O", 0.4397, 0.2191, 0.7564], ["O", 0.6361, 0.9244, 0.8997], ["Y", 0.6939, 0.6333, 0.6709], ["Y", 0.2382, 0.0775, 0.736], ["O", 0.3641, 0.6723, 0.7848], ["Y", 0.8153, 0.8521, 0.7348], ["O", 0.88, 0.8289, 0.8205], ["B", 0.2988, 0.864, 0.7138], ["Y", 0.3294, 0.4414, 0.7986], ["O", 0.5914, 0.7006, 0.8376], ["Y", 0.0873, 0.8518, 0.667], ["O", 0.1458, 0.1702, 0.7051], ["O", 0.2622, 0.4766, 0.7134], ["Y", 0.486, 0.2951, 0.9354], ["O", 0.3084, 0.1449, 0.9635], ["Y", 0.9002, 0.4043, 0.7987], ["Y", 0.4655, 0.8722, 0.9338], ["O", 0.5143, 0.1508, 0.8503], ["Y", 0.1376, 0.5215, 0.6751], ["O", 0.331, 0.6731, 0.6445], ["O", 0.8456, 0.4776, 0.7208], ["B", 0.8617, 0.4802, 0.8682], ["O", 0.8708, 0.2472, 0.7665], ["Y", 0.3182, 0.4788, 0.9361], ["Y", 0.7049, 0.6061, 0.8051], ["Y", 0.0632, 0.027, 0.8041], ["O", 0.2456, 0.9937, 0.815], ["O", 0.9915, 0.4954, 0.9629], ["Y", 0.8445, 0.028, 0.9326], ["N", 0.6956, 0.8337, 0.6472], ["O", 0.5075, 0.4935, 0.9641], ["O", 0.3081, 0.9925, 0.6975], ["O", 0.6094, 0.7223, 0.7055], ["O", 0.8358, 0.6603, 0.9632], ["O", 0.1572, 0.8242, 0.963], ["Y", 0.6211, 0.4278, 0.7416], ["O", 0.4955, 0.5051, 0.6436], ["O", 0.6648, 0.8369, 0.9606], ["O", 0.4998, 0.0044, 0.6442], ["O", 0.1613, 0.2424, 0.7776], ["Y", 0.1262, 0.6445, 0.9269], ["Y", 0.6661, 0.068, 0.7454], ["O", 0.8809, 0.2084, 0.9028], ["Y", 0.5438, 0.374, 0.868], ["O", 0.4681, 0.3828, 0.8239], ["O", 0.8749, 0.6888, 0.6416], ["O", 0.0322, 0.9394, 0.7589], ["Y", 0.3223, 0.3461, 0.6767], ["B", 0.1677, 0.133, 0.8753], ["Y", 0.0001, 0.6932, 0.7395], ["O", 0.7934, 0.6536, 0.7591], ["O", 0.2216, 0.471, 0.837], ["Y", 0.5785, 0.8673, 0.8077], ["O", 0.0231, 0.9987, 0.6433], ["Y", 0.531, 0.1926, 0.6729], ["O", 0.8227, 0.17, 0.9644], ["Y", 0.8119, 0.8844, 0.8605], ["O", 0.5118, 0.5312, 0.7673], ["O", 0.4403, 0.8687, 0.7154], ["O", 0.817, 0.1665, 0.6427], ["Y", 0.263, 0.8041, 0.7917], ["O", 0.9208, 0.7816, 0.7004], ["O", 0.5156, 0.0124, 0.786], ["O", 0.3719, 0.8201, 0.8404], ["Y", 0.1412, 0.9733, 0.9332], ["O", 0.7468, 0.0257, 0.8383], ["N", 0.2718, 0.1421, 0.8937], ["Y", 0.6891, 0.1285, 0.8721], ["O", 0.8822, 0.3767, 0.8514], ["O", 0.5341, 0.3908, 0.6965], ["B", 0.8305, 0.3511, 0.71], ["O", 0.2732, 0.8662, 0.9072], ["O", 0.6558, 0.8677, 0.7634], ["Y", 0.6961, 0.6711, 0.9321], ["O", 0.9228, 0.5171, 0.8962], ["O", 0.6703, 0.3503, 0.6424], ["O", 0.5066, 0.0293, 0.9646], ["N", 0.0628, 0.117, 0.8567], ["O", 0.1544, 0.3158, 0.9632], ["N", 0.3259, 0.6698, 0.9587], ["Y", 0.9414, 0.1166, 0.6707], ["O", 0.7761, 0.5277, 0.8555], ["O", 0.1774, 0.7326, 0.6988], ["N", 0.1468, 0.3335, 0.648]]}, "structure_after_r2scan": {"lattice_angstrom": [[9.228, 5.328, 0.0], [-9.228, 5.328, 0.0], [0.0, 0.0, 45.167]], "sites_fractional": [["Si", 0.0004, 0.5071, 0.6074], ["Si", 0.1717, 0.835, 0.5967], ["Si", 0.0086, 0.0013, 0.6074], ["Si", 0.1613, 0.3333, 0.6104], ["Si", 0.3371, 0.6671, 0.6077], ["Si", 0.3367, 0.1734, 0.6084], ["Si", 0.498, 0.5004, 0.6073], ["Si", 0.6789, 0.8356, 0.6104], ["Si", 0.5053, 0.0004, 0.6077], ["Si", 0.669, 0.3375, 0.607], ["Si", 0.8364, 0.6656, 0.6055], ["Si", 0.8324, 0.1696, 0.6078], ["C", 0.1717, 0.668, 0.5921], ["C", 0.3381, 0.0047, 0.5939], ["C", 0.1699, 0.17, 0.594], ["C", 0.331, 0.4994, 0.5938], ["C", 0.5055, 0.834, 0.5945], ["C", 0.5012, 0.3356, 0.593], ["C", 0.6689, 0.6667, 0.5935], ["C", 0.8403, 0.0032, 0.5941], ["C", 0.6661, 0.1679, 0.593], ["C", 0.835, 0.501, 0.5921], ["C", 0.0032, 0.8341, 0.5917], ["C", 0.9994, 0.3379, 0.594], ["Si", 0.1675, 0.6656, 0.5499], ["Si", 0.3351, 0.0019, 0.5503], ["Si", 0.1673, 0.1685, 0.5519], ["Si", 0.3327, 0.4994, 0.5519], ["Si", 0.5022, 0.8333, 0.5521], ["Si", 0.4998, 0.334, 0.5515], ["Si", 0.6662, 0.6662, 0.5516], ["Si", 0.8347, 0.0009, 0.552], ["Si", 0.6669, 0.1667, 0.5515], ["Si", 0.8327, 0.4989, 0.5509], ["Si", 0.9995, 0.8335, 0.5496], ["Si", 0.9995, 0.3338, 0.552], ["C", 0.1667, 0.5, 0.5372], ["C", 0.3333, 0.8333, 0.5372], ["C", 0.1667, 1.0, 0.5372], ["C", 0.3333, 0.3333, 0.5372], ["C", 0.5, 0.6667, 0.5372], ["C", 0.5, 0.1667, 0.5372], ["C", 0.6667, 0.5, 0.5372], ["C", 0.8333, 0.8333, 0.5372], ["C", 0.6667, 1.0, 0.5372], ["C", 0.8333, 0.3333, 0.5372], ["C", 0.0, 0.6667, 0.5372], ["C", 0.0, 0.1667, 0.5372], ["Si", 0.1667, 0.5, 0.4952], ["Si", 0.3333, 0.8333, 0.4952], ["Si", 0.1667, 1.0, 0.4952], ["Si", 0.3333, 0.3333, 0.4952], ["Si", 0.5, 0.6667, 0.4952], ["Si", 0.5, 0.1667, 0.4952], ["Si", 0.6667, 0.5, 0.4952], ["Si", 0.8333, 0.8333, 0.4952], ["Si", 0.6667, 1.0, 0.4952], ["Si", 0.8333, 0.3333, 0.4952], ["Si", 0.0, 0.6667, 0.4952], ["Si", 0.0, 0.1667, 0.4952], ["C", 0.1667, 0.6667, 0.4813], ["C", 0.3333, 0.0, 0.4813], ["C", 0.1667, 0.1667, 0.4813], ["C", 0.3333, 0.5, 0.4813], ["C", 0.5, 0.8333, 0.4813], ["C", 0.5, 0.3333, 0.4813], ["C", 0.6667, 0.6667, 0.4813], ["C", 0.8333, 0.0, 0.4813], ["C", 0.6667, 0.1667, 0.4813], ["C", 0.8333, 0.5, 0.4813], ["C", 0.0, 0.8333, 0.4813], ["C", 0.0, 0.3333, 0.4813], ["Si", 0.1667, 0.6667, 0.4395], ["Si", 0.3333, 0.0, 0.4395], ["Si", 0.1667, 0.1667, 0.4395], ["Si", 0.3333, 0.5, 0.4395], ["Si", 0.5, 0.8333, 0.4395], ["Si", 0.5, 0.3333, 0.4395], ["Si", 0.6667, 0.6667, 0.4395], ["Si", 0.8333, 0.0, 0.4395], ["Si", 0.6667, 0.1667, 0.4395], ["Si", 0.8333, 0.5, 0.4395], ["Si", 0.0, 0.8333, 0.4395], ["Si", 0.0, 0.3333, 0.4395], ["C", 1.0, 0.5, 0.4257], ["C", 0.1667, 0.8333, 0.4257], ["C", 0.0, 0.0, 0.4257], ["C", 0.1667, 0.3333, 0.4257], ["C", 0.3333, 0.6667, 0.4257], ["C", 0.3333, 0.1667, 0.4257], ["C", 0.5, 0.5, 0.4257], ["C", 0.6667, 0.8333, 0.4257], ["C", 0.5, 1.0, 0.4257], ["C", 0.6667, 0.3333, 0.4257], ["C", 0.8333, 0.6667, 0.4257], ["C", 0.8333, 0.1667, 0.4257], ["Si", 1.0, 0.5, 0.3837], ["Si", 0.1667, 0.8333, 0.3837], ["Si", 0.0, 0.0, 0.3837], ["Si", 0.1667, 0.3333, 0.3837], ["Si", 0.3333, 0.6667, 0.3837], ["Si", 0.3333, 0.1667, 0.3837], ["Si", 0.5, 0.5, 0.3837], ["Si", 0.6667, 0.8333, 0.3837], ["Si", 0.5, 1.0, 0.3837], ["Si", 0.6667, 0.3333, 0.3837], ["Si", 0.8333, 0.6667, 0.3837], ["Si", 0.8333, 0.1667, 0.3837], ["C", 0.1667, 0.6667, 0.3698], ["C", 0.3333, 0.0, 0.3698], ["C", 0.1667, 0.1667, 0.3698], ["C", 0.3333, 0.5, 0.3698], ["C", 0.5, 0.8333, 0.3698], ["C", 0.5, 0.3333, 0.3698], ["C", 0.6667, 0.6667, 0.3698], ["C", 0.8333, 0.0, 0.3698], ["C", 0.6667, 0.1667, 0.3698], ["C", 0.8333, 0.5, 0.3698], ["C", 0.0, 0.8333, 0.3698], ["C", 0.0, 0.3333, 0.3698], ["H", 0.1667, 0.6667, 0.3461], ["H", 0.3333, 0.0, 0.3461], ["H", 0.1667, 0.1667, 0.3461], ["H", 0.3333, 0.5, 0.3461], ["H", 0.5, 0.8333, 0.3461], ["H", 0.5, 0.3333, 0.3461], ["H", 0.6667, 0.6667, 0.3461], ["H", 0.8333, 0.0, 0.3461], ["H", 0.6667, 0.1667, 0.3461], ["H", 0.8333, 0.5, 0.3461], ["H", 0.0, 0.8333, 0.3461], ["H", 0.0, 0.3333, 0.3461], ["Si", 0.997, 0.497, 0.9997], ["Si", 0.1626, 0.8279, 0.9997], ["Si", 0.9973, 0.9977, 0.0002], ["Si", 0.1602, 0.3266, 0.9992], ["Si", 0.3292, 0.6647, 0.9969], ["Si", 0.3242, 0.159, 0.0004], ["Si", 0.4989, 0.4965, 0.0005], ["Si", 0.6631, 0.8316, 0.9987], ["Si", 0.4986, 0.0049, 0.0002], ["Si", 0.6655, 0.333, 0.0013], ["Si", 0.8334, 0.6639, 0.9993], ["Si", 0.8293, 0.1657, 0.0008], ["C", 0.1641, 0.6631, 0.0132], ["C", 0.3287, 0.9961, 0.0139], ["C", 0.1623, 0.1633, 0.0143], ["C", 0.3306, 0.4977, 0.0124], ["C", 0.4974, 0.8332, 0.0122], ["C", 0.495, 0.328, 0.0137], ["C", 0.6656, 0.666, 0.013], ["C", 0.8297, 0.9975, 0.0132], ["C", 0.6652, 0.167, 0.0148], ["C", 0.8322, 0.4988, 0.0142], ["C", 0.998, 0.8314, 0.0136], ["C", 0.9972, 0.3313, 0.0138], ["Si", 0.1664, 0.6659, 0.0552], ["Si", 0.3322, 0.999, 0.0557], ["Si", 0.1659, 0.1661, 0.0558], ["Si", 0.3326, 0.4998, 0.0549], ["Si", 0.4993, 0.8329, 0.0549], ["Si", 0.4986, 0.3319, 0.0557], ["Si", 0.6666, 0.667, 0.0553], ["Si", 0.8325, 0.9992, 0.0555], ["Si", 0.6665, 0.1668, 0.0561], ["Si", 0.8335, 0.5, 0.0558], ["Si", 0.9997, 0.8329, 0.0555], ["Si", 0.9997, 0.3332, 0.0556], ["C", 0.1667, 0.5, 0.0696], ["C", 0.3333, 0.8333, 0.0696], ["C", 0.1667, 1.0, 0.0696], ["C", 0.3333, 0.3333, 0.0696], ["C", 0.5, 0.6667, 0.0696], ["C", 0.5, 0.1667, 0.0696], ["C", 0.6667, 0.5, 0.0696], ["C", 0.8333, 0.8333, 0.0696], ["C", 0.6667, 1.0, 0.0696], ["C", 0.8333, 0.3333, 0.0696], ["C", 0.0, 0.6667, 0.0696], ["C", 0.0, 0.1667, 0.0696], ["Si", 0.1667, 0.5, 0.1115], ["Si", 0.3333, 0.8333, 0.1115], ["Si", 0.1667, 1.0, 0.1115], ["Si", 0.3333, 0.3333, 0.1115], ["Si", 0.5, 0.6667, 0.1115], ["Si", 0.5, 0.1667, 0.1115], ["Si", 0.6667, 0.5, 0.1115], ["Si", 0.8333, 0.8333, 0.1115], ["Si", 0.6667, 1.0, 0.1115], ["Si", 0.8333, 0.3333, 0.1115], ["Si", 0.0, 0.6667, 0.1115], ["Si", 0.0, 0.1667, 0.1115], ["C", 0.1667, 0.6667, 0.1255], ["C", 0.3333, 0.0, 0.1255], ["C", 0.1667, 0.1667, 0.1255], ["C", 0.3333, 0.5, 0.1255], ["C", 0.5, 0.8333, 0.1255], ["C", 0.5, 0.3333, 0.1255], ["C", 0.6667, 0.6667, 0.1255], ["C", 0.8333, 0.0, 0.1255], ["C", 0.6667, 0.1667, 0.1255], ["C", 0.8333, 0.5, 0.1255], ["C", 0.0, 0.8333, 0.1255], ["C", 0.0, 0.3333, 0.1255], ["Si", 0.1667, 0.6667, 0.1672], ["Si", 0.3333, 0.0, 0.1672], ["Si", 0.1667, 0.1667, 0.1672], ["Si", 0.3333, 0.5, 0.1672], ["Si", 0.5, 0.8333, 0.1672], ["Si", 0.5, 0.3333, 0.1672], ["Si", 0.6667, 0.6667, 0.1672], ["Si", 0.8333, 0.0, 0.1672], ["Si", 0.6667, 0.1667, 0.1672], ["Si", 0.8333, 0.5, 0.1672], ["Si", 0.0, 0.8333, 0.1672], ["Si", 0.0, 0.3333, 0.1672], ["C", 1.0, 0.5, 0.1811], ["C", 0.1667, 0.8333, 0.1811], ["C", 0.0, 0.0, 0.1811], ["C", 0.1667, 0.3333, 0.1811], ["C", 0.3333, 0.6667, 0.1811], ["C", 0.3333, 0.1667, 0.1811], ["C", 0.5, 0.5, 0.1811], ["C", 0.6667, 0.8333, 0.1811], ["C", 0.5, 1.0, 0.1811], ["C", 0.6667, 0.3333, 0.1811], ["C", 0.8333, 0.6667, 0.1811], ["C", 0.8333, 0.1667, 0.1811], ["Si", 1.0, 0.5, 0.223], ["Si", 0.1667, 0.8333, 0.223], ["Si", 0.0, 0.0, 0.223], ["Si", 0.1667, 0.3333, 0.223], ["Si", 0.3333, 0.6667, 0.223], ["Si", 0.3333, 0.1667, 0.223], ["Si", 0.5, 0.5, 0.223], ["Si", 0.6667, 0.8333, 0.223], ["Si", 0.5, 1.0, 0.223], ["Si", 0.6667, 0.3333, 0.223], ["Si", 0.8333, 0.6667, 0.223], ["Si", 0.8333, 0.1667, 0.223], ["C", 0.1667, 0.6667, 0.2369], ["C", 0.3333, 0.0, 0.2369], ["C", 0.1667, 0.1667, 0.2369], ["C", 0.3333, 0.5, 0.2369], ["C", 0.5, 0.8333, 0.2369], ["C", 0.5, 0.3333, 0.2369], ["C", 0.6667, 0.6667, 0.2369], ["C", 0.8333, 0.0, 0.2369], ["C", 0.6667, 0.1667, 0.2369], ["C", 0.8333, 0.5, 0.2369], ["C", 0.0, 0.8333, 0.2369], ["C", 0.0, 0.3333, 0.2369], ["H", 0.1667, 0.6667, 0.2606], ["H", 0.3333, 0.0, 0.2606], ["H", 0.1667, 0.1667, 0.2606], ["H", 0.3333, 0.5, 0.2606], ["H", 0.5, 0.8333, 0.2606], ["H", 0.5, 0.3333, 0.2606], ["H", 0.6667, 0.6667, 0.2606], ["H", 0.8333, 0.0, 0.2606], ["H", 0.6667, 0.1667, 0.2606], ["H", 0.8333, 0.5, 0.2606], ["H", 0.0, 0.8333, 0.2606], ["H", 0.0, 0.3333, 0.2606], ["O", 0.8855, 0.8598, 0.9082], ["O", 0.6264, 0.255, 0.9043], ["O", 0.0195, 0.5527, 0.6423], ["N", 0.5098, 0.4868, 0.9046], ["O", 0.6858, 0.2124, 0.7101], ["O", 0.8413, 0.0412, 0.7178], ["O", 0.667, 0.3366, 0.9649], ["O", 0.2377, 0.8467, 0.745], ["Y", 0.3094, 0.9538, 0.8615], ["Y", 0.0667, 0.3352, 0.8714], ["O", 0.9456, 0.3261, 0.7011], ["Y", 0.4375, 0.6445, 0.7395], ["Y", 0.3904, 0.6288, 0.8651], ["N", 0.2142, 0.5217, 0.8994], ["O", 0.3472, 0.1762, 0.6448], ["Y", 0.0454, 0.2477, 0.7367], ["Y", 0.4819, 0.1761, 0.8014], ["O", 0.0432, 0.5982, 0.7836], ["Y", 0.8212, 0.3287, 0.934], ["O", 0.6961, 0.3738, 0.7904], ["O", 0.9964, 0.9975, 0.9635], ["Y", 0.5139, 0.8236, 0.6702], ["O", 0.4329, 0.2006, 0.7562], ["O", 0.6346, 0.9156, 0.8998], ["Y", 0.6821, 0.6169, 0.6713], ["Y", 0.2328, 0.0587, 0.735], ["O", 0.3617, 0.6565, 0.7851], ["Y", 0.8101, 0.8339, 0.7355], ["O", 0.8818, 0.8133, 0.821], ["B", 0.2923, 0.8465, 0.714], ["Y", 0.3277, 0.4259, 0.7989], ["O", 0.594, 0.6883, 0.8377], ["Y", 0.0645, 0.8073, 0.6665], ["O", 0.1402, 0.155, 0.7049], ["O", 0.2572, 0.4624, 0.713], ["Y", 0.4883, 0.2901, 0.9359], ["O", 0.308, 0.145, 0.9635], ["Y", 0.8945, 0.3833, 0.7985], ["Y", 0.4671, 0.8684, 0.9346], ["O", 0.514, 0.1363, 0.8502], ["Y", 0.1324, 0.5037, 0.6751], ["O", 0.3281, 0.6675, 0.6444], ["O", 0.8413, 0.4573, 0.7223], ["B", 0.8606, 0.4669, 0.8676], ["O", 0.8625, 0.2264, 0.7659], ["Y", 0.3165, 0.4724, 0.9368], ["Y", 0.7046, 0.5897, 0.8061], ["Y", 0.062, 0.0138, 0.8045], ["O", 0.2439, 0.9781, 0.815], ["O", 0.9906, 0.4918, 0.963], ["Y", 0.8445, 0.0209, 0.9333], ["N", 0.695, 0.8324, 0.6479], ["O", 0.5077, 0.4906, 0.9639], ["O", 0.3026, 0.9729, 0.6972], ["O", 0.6046, 0.7081, 0.7058], ["O", 0.8355, 0.6594, 0.9633], ["O", 0.1578, 0.8216, 0.9632], ["Y", 0.6163, 0.4109, 0.7422], ["O", 0.4894, 0.4985, 0.6435], ["O", 0.6639, 0.8337, 0.9608], ["O", 0.4988, 0.9972, 0.6442], ["O", 0.1549, 0.2293, 0.7782], ["Y", 0.1273, 0.6388, 0.9274], ["Y", 0.6581, 0.0471, 0.7452], ["O", 0.8814, 0.1993, 0.903], ["Y", 0.537, 0.3576, 0.8683], ["O", 0.4684, 0.367, 0.8235], ["O", 0.8609, 0.6792, 0.6411], ["O", 0.0278, 0.9262, 0.7589], ["Y", 0.316, 0.3304, 0.6766], ["B", 0.1697, 0.1225, 0.8747], ["Y", 0.9958, 0.6737, 0.7405], ["O", 0.7907, 0.6376, 0.7597], ["O", 0.2308, 0.4577, 0.8386], ["Y", 0.5766, 0.8525, 0.8085], ["O", 0.0263, 0.9844, 0.6434], ["Y", 0.5301, 0.1847, 0.6725], ["O", 0.8215, 0.1651, 0.9643], ["Y", 0.8134, 0.8725, 0.8608], ["O", 0.5083, 0.5147, 0.7671], ["O", 0.4335, 0.8503, 0.7161], ["O", 0.8201, 0.1651, 0.6434], ["Y", 0.261, 0.7877, 0.7921], ["O", 0.9146, 0.7598, 0.7006], ["O", 0.5099, 0.9937, 0.7858], ["O", 0.3739, 0.8059, 0.8408], ["Y", 0.1425, 0.9695, 0.9336], ["O", 0.748, 0.0132, 0.8383], ["N", 0.2759, 0.1343, 0.8929], ["Y", 0.6901, 0.1169, 0.8722], ["O", 0.8841, 0.3642, 0.8512], ["O", 0.5313, 0.3801, 0.6966], ["B", 0.8258, 0.332, 0.7107], ["O", 0.2739, 0.8585, 0.9073], ["O", 0.6528, 0.8511, 0.7638], ["Y", 0.6943, 0.6659, 0.9326], ["O", 0.9217, 0.5082, 0.8954], ["O", 0.6702, 0.3467, 0.6428], ["O", 0.5042, 0.0277, 0.9643], ["N", 0.0623, 0.1041, 0.8565], ["O", 0.1517, 0.313, 0.9634], ["N", 0.3257, 0.6653, 0.9586], ["Y", 0.9326, 0.0947, 0.6705], ["O", 0.7718, 0.5094, 0.8543], ["O", 0.17, 0.7131, 0.6993], ["N", 0.1447, 0.3255, 0.648]]}, "definitions": "The barrier for holes is the channel's valence edge less the insulator's, and that for electrons is the insulator's conduction edge less the channel's. By our own rule, the glass's valence edge passes over one filled level for every 20 anions, which in oxides usually puts it 0.2 to 0.7 eV under the highest, and with nitrogen can put it further. Its conduction edge passes over up to as many empty levels that are spread over fewer than ten atoms.", "run_times": ["r²SCAN and HSE06 on the channel's crystal (8 atoms): 8 s on 16 vCPUs (Intel Xeon).", "melt, quench and vibrations of the glass with PET-MAD, 6 runs (102 atoms): 840 to 2,769 s each on 4 vCPUs (AMD EPYC, Intel Xeon).", "r²SCAN relaxation of the glass in the DFT code, 6 runs (102 atoms): 147 to 374 s each on 16 vCPUs (AMD EPYC, Intel Xeon).", "levels of the glass in the DFT code, once with HSE06 and twice with dielectric-dependent PBE0, 6 runs (102 atoms): 163 to 333 s each on 16 vCPUs (AMD EPYC, Intel Xeon).", "melt and quench of the insulator on the channel with PET-MAD, 10 runs (274 atoms): 671 to 1,818 s each on 16 vCPUs (AMD EPYC, Intel Xeon).", "r²SCAN relaxation of the stack in the DFT code, 10 runs (370 atoms): 213 to 967 s each on 16 vCPUs (AMD EPYC, Intel Xeon)."]}